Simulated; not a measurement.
{"material": "amorphous Hf₆₁Si₂₄Zr₁₅ oxynitride with 23% N", "nominal_atomic_percent": {"Hf": 21.83, "N": 14.77, "O": 49.44, "Si": 8.59, "Zr": 5.37}, "how_its_cells_were_made": "The learned potential PET-MAD-S 1.6 cooled 6 melts of about 97 atoms (starting temperature 4100 to 4400 K) at 91 to 97 K/ps, with its pressure corrected to DFT's, to 45% of their starting temperature, and then to 300 K in a few ps. VASP, in r²SCAN+rVV10 without spin, then relaxed each glass's atoms and volume at 0 K. Springs kept the hot anions from pairing. So fast a quench leaves more disorder than a real glass has, and the composition may really crystallise or unmix.", "cell": "Number 2 of 6. One cell's values scatter about the glass's.", "atoms_in_the_cell": {"Hf": 21, "N": 14, "O": 47, "Si": 8, "Zr": 5}, "structure": {"method": "A learned potential's quench, last relaxed in r²SCAN+rVV10 by our DFT code.", "cubic_cell_side_angstrom": 10.698, "positions_angstrom": {"Hf": [[5.4, 1.67, 7.7], [10.43, 9.57, 4.05], [3.53, 5.96, 0.71], [10.01, 10.49, 10.36], [9.37, 5.47, 1.08], [6.07, 4.14, 1.73], [6.08, 5.41, 9.02], [3.65, 8.56, 8.74], [1.38, 8.33, 1.04], [2.52, 0.27, 5.87], [7.8, 2.72, 9.88], [3.2, 8.75, 3.34], [2.15, 5.29, 8.41], [10.56, 7.32, 8.55], [8.16, 6.95, 5.68], [4.99, 9.08, 5.84], [1.11, 6.1, 3.28], [9.32, 2.34, 2.07], [1.96, 0.79, 2.14], [6.38, 7.45, 2.6], [5.21, 1.76, 4.45]], "N": [[9.99, 5.1, 3.02], [3.93, 1.93, 6.07], [7.36, 6.19, 3.87], [5.82, 1.95, 0.81], [3.39, 10.03, 7.4], [2.83, 7.08, 2.31], [6.39, 3.41, 8.5], [7.83, 3.59, 2.82], [9.06, 8.24, 7.47], [5.44, 6.07, 1.51], [1.35, 1.98, 6.33], [1.97, 7.42, 7.79], [9.71, 3.56, 0.38], [0.64, 9.31, 6.06]], "O": [[6.29, 2.68, 5.96], [1.3, 3.32, 8.78], [6.45, 9.35, 1.72], [5.05, 8.18, 3.93], [4.18, 1.89, 9.22], [1.7, 10.52, 3.92], [7.11, 0.87, 9.09], [8.99, 10.32, 5.69], [4.42, 4.0, 0.33], [8.09, 7.22, 1.33], [0.16, 5.51, 8.03], [2.44, 4.5, 2.23], [9.04, 3.09, 8.34], [0.62, 2.26, 2.04], [6.06, 10.55, 6.93], [9.49, 0.81, 3.6], [4.15, 5.93, 9.18], [6.87, 8.38, 6.01], [0.25, 10.2, 1.46], [1.91, 5.04, 10.42], [2.42, 3.94, 4.68], [6.8, 7.31, 9.55], [5.15, 7.97, 7.61], [9.99, 0.03, 8.11], [7.27, 4.63, 0.0], [8.21, 9.28, 10.15], [4.85, 3.68, 3.41], [8.94, 2.15, 5.92], [0.35, 6.59, 1.23], [2.86, 7.76, 10.49], [1.13, 6.6, 5.24], [0.94, 8.25, 3.15], [3.24, 1.93, 3.25], [9.32, 8.04, 4.45], [5.38, 9.61, 9.63], [2.85, 1.95, 0.64], [0.37, 1.36, 9.92], [8.81, 4.85, 5.42], [8.53, 1.05, 0.65], [3.1, 4.28, 7.06], [2.91, 9.79, 1.61], [7.19, 5.71, 7.31], [4.27, 10.58, 4.57], [2.99, 8.38, 5.37], [7.01, 0.85, 4.3], [9.26, 6.7, 9.97], [0.36, 8.8, 9.96]], "Si": [[8.48, 4.89, 3.78], [8.05, 7.67, 10.48], [4.34, 2.38, 0.04], [8.49, 0.99, 4.92], [3.19, 3.57, 3.31], [1.65, 7.84, 6.17], [2.66, 3.07, 6.1], [9.86, 9.63, 6.89]], "Zr": [[6.86, 9.11, 8.14], [0.05, 2.05, 7.87], [1.09, 3.21, 0.11], [6.47, 10.67, 0.32], [7.77, 3.72, 6.81]]}}, "density": {"method": "The volume that VASP's r²SCAN+rVV10 gave after the learned potential's quench.", "known_error": "It was 4% from the measured density (root mean square) in 45 oxide glasses and dense films.", "g_per_cm3": 7.29}, "thermal_conductivity": {"method": "Calculated by the harmonic theory of Allen and Feldman, in r²SCAN+rVV10 without spin, by our plane-wave PAW DFT code. That relaxed the cell's atoms again at its volume, to 0.003 eV/Å, and found its force constants by perturbation theory, at 500 eV and Γ. They were interpolated to 4×4×4 wavevectors, with the long-ranged forces of the Born charges. A mode's diffusivity sums its couplings to the others by the heat flux, and we gave that sum's delta function a Gaussian's standard deviation of 1.3 meV, which is four spacings of the lower half of the modes. The modes have Bose–Einstein statistics, and the structure is frozen at every temperature. Anharmonicity, the long free paths of sound waves, any electrons' heat and a film's interfaces are left out.", "known_error": "It usually reads low, and it failed its check on films. For about 55 bulk oxide glasses at room temperature, it gave a median 0.8 of the measured value, and 0.65 to 1.1 for eight in ten. About a quarter of those were measured as diffusivities, which we multiplied by our own heat capacities. For 19 oxide and nitride films the median was 0.8 too, but that range was 0.5 to 1.6, and it predicted the changes between one laboratory's films no better than assuming none. In–Zn and In–Ga–Zn oxides read 0.45 to 0.75, and no oxide of Hf or Zr could be checked. Other temperatures are nearly unchecked, and the cold values can be much lower still, as Si₃N₄'s was at 100 K.", "cautions": ["Some of these results are doubtful; see the notes after them."], "at_300_k_w_per_m_k": 0.693, "along_x_y_and_z_at_300_k_w_per_m_k": [0.645, 0.721, 0.712], "by_temperature_w_per_m_k": {"100 K": 0.339, "150 K": 0.466, "200 K": 0.564, "250 K": 0.638, "300 K": 0.693, "400 K": 0.764, "500 K": 0.806, "600 K": 0.832}, "notes_on_the_results": {"cautions": ["In this cell, some interpolated modes away from Γ are imaginary, and are left out."]}}, "dielectric_response": {"method": "Perturbation theory in r²SCAN+rVV10 by our DFT code, on a shifted 2×2×2 mesh, with the ions' part from the harmonic modes at Γ. One soft mode can dominate that part in a cell.", "known_error": "These weren't themselves checked against measurements. In 356 oxide cells both constants were a median 2% above those of a method in VASP, whose static constant erred by about 25% against measured oxides. That one was 1.6 to 1.8 times too high for five of nine films with much La or Zr, and only 0.4 to 0.6 of the four highest measured constants, those of Nb₂O₅, SrTa₂O₆, LaLuO₃ and a bismuth borate.", "electronic_dielectric_constant": 4.45, "static_dielectric_constant": 16.8, "mean_born_charges_e": {"Hf": 4.81, "N": -2.91, "O": -2.37, "Si": 3.37, "Zr": 4.86}}, "run_times": ["r²SCAN+rVV10 relaxation, perturbation theory with a field and Allen–Feldman sums in our DFT code (95 atoms): 656 s on 16 vCPUs (AMD EPYC)."]}